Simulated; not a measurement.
{"formula": "VPt", "space_group": "P4/mmm", "property": "surface energy and work function", "of": {"face": "(0 0 1)", "terminations": ["Pt, with V at 1.94 Å beneath it as cut", "V, with Pt at 1.94 Å beneath it as cut"]}, "method": {"name": "r²SCAN on a slab", "program": "dft", "known_error": "In our r²SCAN tests on four faces of Fe and Ni, work functions were 0.25 to 1.0 eV too low, and Fe's mean surface energy matched measurement; other magnets' are untested."}, "notes": ["Those differ slightly, which adds to the error of any difference between the runs, and can by itself fail a check.", "The slab was started in the crystal's magnetic order, and no other was tried at the face.", "The surface stress is rough: in our test on one face of a metal, it went from 0.8 to 1.9 N/m with the mesh and the thickness.", "The moments are sizes, for each element's outermost atoms, however deep those lie. Each is within a sphere whose radius is about 0.4 of its atom's shortest bond, so a change in that bond at the face changes the value by that alone.", "The cut breaks 54.6 V–Pt (2.72 Å) bonds per nm², for the two new faces together.", "The slab's two sides differ, so its energy and stress are their means, and any pair of numbers is in the order of the terminations.", "The slab is bare and stoichiometric. A learned potential (PET-OMat) chose its cut and starting positions, from which r²SCAN relaxed it, with its middle held. A reconstruction may have been missed, and no other thickness was tried.", "The values leave out spin–orbit coupling.", "The remaining notes are on the crystal's structure and ground state.", "A real form can lie above another if it is made at high pressure or temperature. DFT can also misrank two forms, as r²SCAN puts rutile above anatase, and hcp Co above bcc.", "r²SCAN can give a metal moments that are too large, or that the real one lacks, and can choose the wrong order."], "caution": "Some of these results are doubtful; see the notes after them.", "values": {"mean_surface_energy_J_per_m2": 2.71, "work_function_eV": [4.7, 4.81], "mean_tensile_surface_stress_averaged_over_directions_N_per_m": 0.1, "outer_atoms_move_out_from_slab_middle_A": [{"Pt": -0.12}, {"V": -0.02}], "moment_within_spheres_of_topmost_atoms_μB": [{"V": 1.22}, {"V": {"least": 1.66, "greatest": 2.15}}], "their_moment_within_spheres_in_the_crystal_μB": [{"V": 1.1}, {"V": 1.1}]}, "structure": {"cell": {"a": 2.706, "c": 3.878}, "sites": [["V", "1a", 0, 0, 0], ["Pt", "1d", 0.5, 0.5, 0.5]], "relaxed_in": "r²SCAN", "starting_structure": "a measured one from the Crystallography Open Database", "slab": {"atoms": 12, "thickness_A": 11.6, "surface_cell": {"a": 3.83, "b": 3.83, "gamma": 90.0}}}, "ground_state": {"method": "r²SCAN", "program": "dft", "energy_above_hull_meV_per_atom": 41, "magnetic_order": "antiferromagnetic"}, "notes_on_the_results": {"notes": ["The final run leaves forces of up to 0.30 eV/Å, so the slab isn't fully relaxed.", "The final run lies 0.02 J/m² above the end of the relaxation, so it may be in another state of its spins or orbitals, in which the atoms weren't relaxed.", "Another cut of this face gives 2.54 J/m².", "The remaining notes are on the crystal's structure and ground state.", "The crystal lies 41 meV per atom above another structure of this formula, one from the Materials Project in space group Pmma."]}, "run_times": {"this_property": ["The learned potential PET-OMat, first guess at the structure, which DFT may not use (4 atoms): 7 s on 4 vCPUs (Intel Xeon).", "The learned potential PET-OMat, screening and relaxations of candidate slabs, 3 runs (at most 96 atoms): from 22 s (1 face) to 98 s (12 faces) on 16 vCPUs (AMD EPYC), summing to 2.4 min.", "r²SCAN relaxation in a fixed cell, 4 runs (spin-polarised, cell with vacuum): from 25 s (12 atoms, 100 k-points, 4 steps) to 68 s (32 atoms, 35 k-points, 4 steps) on 16 vCPUs (AMD EPYC), summing to 3.2 min.", "r²SCAN single point, 5 runs (spin-polarised): from 12 s (8 atoms, 1,700 k-points) to 87 s (32 atoms, 70 k-points, cell with vacuum) on 16 vCPUs (AMD EPYC), summing to 3.7 min.", "r²SCAN single point, 3 runs (4 atoms, spin-polarised): from 26 s (3,825 k-points) to 67 s (3,360 k-points) on 4 vCPUs (AMD EPYC), summing to 2.5 min.", "r²SCAN single point, 2 runs (spin-polarised, cell with vacuum): 2.5 min (16 atoms, 140 k-points) and 6.8 min (12 atoms, 225 k-points) on 16 vCPUs (AMD EPYC).", "r²SCAN relaxation in a fixed cell (16 atoms, 70 k-points, spin-polarised, cell with vacuum, 3 steps): 3.2 min on 16 vCPUs (AMD EPYC).", "Together these used 6.0 vCPU-hours.", "These runs were for 5 cuts of its faces together."]}}